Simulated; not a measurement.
{"formula": "Ta2VF12", "space_group": "P-1", "property": "band gap and magnetic moments under pressure", "method": {"name": "r²SCAN+U+rVV10 (U = 1 eV on V), from cells of slightly less and more volume with the shape and atoms relaxed, at 0 K", "program": "dft", "known_error": "In our tests of r²SCAN on nine mostly stiff crystals without moments, the gap's dE/d ln V was on average 1.0 eV from the measured one and its dE/dP 7 meV per GPa, though a soft crystal's error per GPa can be many times that, and those tests say nothing of a magnet's slopes."}, "notes": ["Its molecules, chains or layers are only weakly bound to one another, so the modulus, and any slope per GPa, is rough.", "The slopes leave out spin–orbit coupling, which can change them.", "The remaining notes are on the crystal's structure and ground state.", "In our tests on five chlorides and bromides, the gap in r²SCAN with a U was up to 1.5 eV too narrow. We have tested no fluoride, whose gap may be several eV too narrow.", "With spin–orbit coupling a gap in r²SCAN+U+rVV10 is usually too narrow, so it needn't be nearer the real one than the gap without.", "r²SCAN+U+rVV10 can choose the wrong magnetic order, or give one to a crystal that really has none."], "caution": "The crystal's structure or ground state is in some doubt; see the notes after the results.", "structure": {"cell": {"a": 4.986, "b": 5.422, "c": 8.702, "alpha": 74.42, "beta": 90.01, "gamma": 63.45}, "sites": [["Ta", "2i", 0.2603, 0.517, 0.7269], ["V", "1a", 0, 0, 0], ["F", "2i", 0.0293, 0.2628, 0.4528], ["F", "2i", 0.0066, 0.7367, 0.8653], ["F", "2i", 0.0675, 0.2681, 0.8019], ["F", "2i", 0.4597, 0.7391, 0.0691], ["F", "2i", 0.4499, 0.7475, 0.7087], ["F", "2i", 0.5358, 0.2652, 0.6283]], "relaxed_in": "r²SCAN+U+rVV10 (U = 1 eV on V)", "starting_structure": "a guess, made by putting other elements into another crystal's structure, and relaxing or resizing it with learned potentials"}, "values": {"gap_slope_with_pressure_meV_per_GPa": -75.1, "gap_slope_with_log_volume_eV": 1.69, "least_direct_gap_slope_with_log_volume_eV": 1.88, "log_moment_slope_with_log_volume": 0.0, "hydrostatic_bulk_modulus_GPa": 22.4}, "ground_state": {"method": "r²SCAN+U+rVV10", "program": "dft", "energy_above_hull_meV_per_atom": 0, "band_gap_eV": 2.05, "band_gap_with_spin_orbit_eV": 1.95, "magnetic_order": "ferromagnetic", "kind_of_order_is_decided_in_this_method": false}, "notes_on_the_results": {"notes": ["With 2% less and more volume (steps of 0.02 in ln V), and the shape and atoms relaxed, in the same magnetic order, the pressure changes by +0.49 and −0.41 GPa, which is a bulk modulus of 22.4 GPa. Each 1% of volume changes a by 0.43%, b by 0.21% and c by 0.40%, and the angles too.", "The r²SCAN+U+rVV10 gap changes by −35 meV when squeezed and by +32 meV when stretched, so dE/d ln V is 1.69 eV and dE/dP is −75.1 meV per GPa.", "The least direct gap changes by −39 meV when squeezed and by +36 meV when stretched, so its dE/d ln V is 1.88 eV and its dE/dP is −84.0 meV per GPa.", "The integral of the spin density's size, which is 0.20 μB per atom, changes by 0.00% when squeezed and by 0.00% when stretched, so d ln m/d ln V is 0.00. The net moment doesn't change.", "The remaining notes are on the crystal's structure and ground state.", "The crystal's relaxation moved far from the starting structure.", "The magnetic order is undecided, since the lowest states are too close to rank with confidence.", "The gap depends on the order: in r²SCAN+U+rVV10 and on the same k-points, another state, with opposed spins and no net moment, has a gap that is 0.06 eV wider."]}, "run_times": {"this_property": ["r²SCAN+U+rVV10 relaxation in a fixed cell, 9 runs (15 atoms, 210 k-points, spin-polarised): from 24 s (1 step) to 69 s (6 steps) on 16 vCPUs (AMD EPYC), summing to 7.9 min.", "r²SCAN+U+rVV10 single point with band energies, 3 runs (15 atoms, 210 k-points, bands at 92 k-points, spin-polarised): 24 to 27 s each on 16 vCPUs (AMD EPYC), summing to 78 s.", "Together these used 2.5 vCPU-hours."]}}